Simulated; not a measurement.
{"formula": "C2H8N2", "space_group": "P2_1/c", "property": "electric field gradients and quadrupole couplings", "method": {"name": "r²SCAN+rVV10", "program": "dft", "known_error": "In our tests on 74 crystals, 83 quadrupole couplings of various elements lay typically 10% from the measured ones, and within 25% four times in five, though small ones can be far off."}, "notes": ["The gradients are for atoms at rest. Vzz is the tensor's principal value of largest size. A coupling is the size of eQVzz/h, for the isotope's tabulated quadrupole moment Q (Stone, IAEA, INDC(NDS)-0833, 2021). A site's number counts its element's sites in the structure's order.", "Our tests had no ²H, and no ¹⁴N in a molecule. Where water or a CH₃, NH₃ or NH₄ group turns, a measured coupling is an average, and can be far smaller.", "The remaining notes are on the crystal's structure and ground state.", "In a crystal of molecules, the gap in r²SCAN+rVV10 was typically 35 to 45% narrower than by G₀W₀ in our tests."], "values": {"sites": {"C": {"Vzz_1e21_V_per_m2": 1.96, "asymmetry": 0.31}, "H1": {"Vzz_1e21_V_per_m2": 2.7, "asymmetry": 0.05, "isotope": "2H", "quadrupole_coupling_size_MHz": 0.186, "highest_NQR_line_MHz": 0.142}, "H2": {"Vzz_1e21_V_per_m2": 2.67, "asymmetry": 0.05, "isotope": "2H", "quadrupole_coupling_size_MHz": 0.184, "highest_NQR_line_MHz": 0.14}, "H3": {"Vzz_1e21_V_per_m2": 3.04, "asymmetry": 0.15, "isotope": "2H", "quadrupole_coupling_size_MHz": 0.21, "highest_NQR_line_MHz": 0.166}, "H4": {"Vzz_1e21_V_per_m2": 3.6, "asymmetry": 0.13, "isotope": "2H", "quadrupole_coupling_size_MHz": 0.249, "highest_NQR_line_MHz": 0.195}, "N": {"Vzz_1e21_V_per_m2": -8.73, "asymmetry": 0.31, "Vzz_axis": "at 70° to the line to its nearest atom, an H", "isotope": "14N", "quadrupole_coupling_size_MHz": 4.32, "highest_NQR_line_MHz": 3.57}}}, "structure": {"cell": {"a": 4.904, "b": 6.934, "c": 5.337, "beta": 114.89}, "sites": [["C", "4e", 0.0528, 0.0722, 0.1191], ["H", "4e", 0.0225, 0.0077, 0.2935], ["H", "4e", 0.0934, 0.6993, 0.444], ["H", "4e", 0.3946, 0.1976, 0.0529], ["H", "4e", 0.4999, 0.0153, 0.2679], ["N", "4e", 0.3657, 0.1341, 0.2138]], "relaxed_in": "r²SCAN+rVV10", "starting_structure": "a measured one from the Crystallography Open Database"}, "ground_state": {"method": "r²SCAN+rVV10", "program": "dft", "energy_above_hull_meV_per_atom": 86, "magnetic_order": "none"}, "notes_on_the_results": {"notes": ["By Löwdin's projections, N's p orbital along the axis of Vzz holds 1.74 electrons, and the two across it 1.25 each on average. These counts move charge from anions to cations, so they compare only between sites with like neighbours, and to about 0.03 electron. In our tests such counts followed large changes of a gradient, but not always those of about 10%.", "The remaining notes are on the crystal's structure and ground state.", "Its volume ends 9% smaller than in the measured structure from which it began. The calculation leaves out thermal and zero-point expansion."]}, "run_times": {"this_property": ["r²SCAN+rVV10 single point with electric field gradients (24 atoms, 240 k-points): 5 s on 16 vCPUs (Intel Xeon).", "r²SCAN+rVV10 single point (24 atoms, 240 k-points): 6 s on 16 vCPUs (AMD EPYC).", "Together these used 2.9 vCPU-minutes."]}}